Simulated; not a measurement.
{"formula": "YPdZnSi2", "space_group": "I-4m2", "property": "relaxed structure and formation energy", "method": {"name": "r²SCAN", "program": "dft", "known_error": "On alloys and other crystals with few anions or none in our tests, it missed measured formation enthalpies by 0.05 eV per atom and volumes by 1.5% on average. Its competing phases and elements may have used one too. Put on one zero, their energies agreed within 0.13 meV per atom in nine of ten, but about one magnetic run in fifty ended in another state."}, "notes": ["A learned potential took the relaxation's first steps, and DFT finished it. No distortion of lower symmetry was looked for, except any that an order of spins or orbitals brings, so the crystal may be unstable against one.", "The hull is built from a list of measured and predicted phases of these elements, in the same method. Most of those were relaxed by a learned potential and then loosely by DFT, which in a few left the potential's cell as it was.", "In our tests the cohesive energies of 22 transition metals missed by 0.4 eV per atom on average, and a compound carries its elements' errors in proportion.", "The states at the Fermi level are averaged over about 0.1 eV.", "Our list of phases has no other structure of this formula, so none was compared."], "values": {"formation_energy_eV_per_atom": -0.779, "energy_above_hull_meV_per_atom": 0, "cohesive_energy_eV_per_atom": 4.58, "band_gap_eV": 0.0, "states_at_fermi_level_per_eV_per_atom": 0.19, "unenhanced_sommerfeld_coefficient_mJ_per_K2_per_mol_of_atoms": 0.45, "density_g_per_cm3": 6.26, "volume_Å3_per_atom": 16.81, "magnetic_order": "none", "dimensions_of_bonding": 3, "is_polar": false, "nearest_neighbours_Å": {"Si–Si": 2.32, "Pd–Si": 2.47, "Zn–Si": 2.47, "Y–Si": 3.08}, "neighbours": {"Y": "8 Si at 3.08 Å, 4 Pd at 3.28 Å and 4 Zn at 3.28 Å", "Pd": "4 Si at 2.47 Å, 4 Zn at 2.85 Å and 4 Y at 3.28 Å", "Zn": "4 Si at 2.47 Å, 4 Pd at 2.85 Å and 4 Y at 3.28 Å", "Si": "1 Si at 2.32 Å, 2 Pd at 2.47 Å, 2 Zn at 2.47 Å and 4 Y at 3.08 Å"}, "lowest_mixture_of_other_formulas": [{"formula": "YPdSi2", "space_group": "Pnma", "share_of_atoms": 0.509, "formation_energy_eV_per_atom": -0.893, "structure_is_by_analogy": true}, {"formula": "Pd2Zn11", "space_group": "I-43m", "share_of_atoms": 0.236, "formation_energy_eV_per_atom": -0.261, "structure_is_by_analogy": true}, {"formula": "Y2PdSi3", "space_group": "P6/mmm", "share_of_atoms": 0.218, "formation_energy_eV_per_atom": -0.963, "structure_is_from": "the Materials Project"}, {"formula": "Si", "share_of_atoms": 0.036}], "energy_above_that_mixture_meV_per_atom": -53}, "structure": {"cell": {"a": 4.028, "c": 10.365}, "sites": [["Y", "2a", 0, 0, 0], ["Pd", "2c", 0, 0.5, 0.25], ["Zn", "2d", 0, 0.5, 0.75], ["Si", "4e", 0, 0, 0.3879]], "relaxed_in": "r²SCAN", "before_relaxation": {"source": "a calculated one from the Alexandria database", "space_group": "I-4m2", "cell": {"a": 4.042, "c": 10.445}, "sites": [["Y", "2a", 0, 0, 0], ["Pd", "2c", 0, 0.5, 0.25], ["Zn", "2d", 0, 0.5, 0.75], ["Si", "4e", 0, 0, 0.3885]]}}, "notes_on_the_results": {"notes": ["The formation energy is relative to hcp Y (ferromagnetic in r²SCAN, unlike the real metal; the moments lower that metal by about 40 meV per Y atom), fcc Pd (ferromagnetic in r²SCAN, unlike the real metal; the moments lower that metal by about 10 meV per Pd atom), hcp Zn and diamond Si.", "The relaxed crystal is itself among the listed phases, one from Alexandria.", "No lower state came from starting with parallel spins."]}, "run_times": {"relaxation_and_ground_state": ["The learned potential PET-MAD, first guess at the structure, which DFT may not use (5 atoms): 23 s on 4 vCPUs (AMD EPYC).", "r²SCAN single point, 5 runs (5 atoms): from 6 s (400 k-points, light settings) to 12 s (1,125 k-points) on 4 vCPUs (AMD EPYC), summing to 44 s.", "r²SCAN relaxation (5 atoms, 512 k-points, 5 steps): 16 s on 4 vCPUs (AMD EPYC).", "r²SCAN single point with band energies (5 atoms, 512 k-points, bands at 284 k-points): 19 s on 4 vCPUs (AMD EPYC).", "Together these used 6.8 vCPU-minutes."]}}